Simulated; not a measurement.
{"formula": "FePS", "space_group": "P2_1/c", "property": "point defect", "of": {"defect": "Br on S's site"}, "method": {"name": "HSE06 supercell at one k-point, with the atoms held where r²SCAN left them after a search in PBEsol, and corrected for its size", "program": "VASP 6.6.1, with our DFT code for the band gap and the permittivities, and pydefect 0.10.1 for the correction", "known_error": "Twenty donors' levels were 0.13 eV from measured ones on average, but the eight deeper than 0.1 eV were 0.3 off and the worst 1.2."}, "notes": ["Charges from +1 to −1 were calculated, in a supercell of 72 atoms whose images lie 10.5 Å apart. There, at one mean-value k-point, away from Γ, VASP relaxed ten defect structures with PBEsol, and then, with r²SCAN, the best at each charge that the defect held. A relaxation stops, often at its first step in the second functional, once it is predicted to gain under 4 meV more in the first or 8 meV in the second, and that gain is counted. One that runs out of steps may have up to 50 meV left. The size correction (after Kumagai and Oba) uses a static permittivity of 27 to 31 by axis.", "HSE06 may make the gap of a non-magnetic compound of Fe far too wide, as it does pyrite's by over 1 eV, so levels may lie nearer one edge or both than is given."], "caution": "Some of these results are doubtful; see the notes after them.", "values": {"host_band_gap_eV": 1.2, "stable_charges": null, "transition_levels": null}, "structure": {"cell": {"a": 5.5, "b": 5.489, "c": 5.544, "beta": 111.11}, "sites": [["Fe", "4e", 0.2235, 0.0008, 0.2075], ["P", "4e", 0.3524, 0.6264, 0.1266], ["S", "4e", 0.1596, 0.1255, 0.8162]], "relaxed_in": "r²SCAN", "starting_structure": "a calculated one from the Materials Project"}, "ground_state": {"method": "r²SCAN", "program": "our DFT code", "energy_above_hull_meV_per_atom": 37, "magnetic_order": "none"}, "notes_on_the_results": {"notes": ["VASP then ran HSE06 on three of the defect's structures and on the perfect cell, with the atoms held. Those are the states that were stable in r²SCAN or might become so, and the hybrid hasn't tested any other charge. The valence-band top is the perfect cell's highest level, moved by r²SCAN's step from its k-point to the true top, and the gap of 1.2 eV is HSE06's by our DFT code.", "The defect seems to be neutral at every Fermi level, with no level found in the gap. No positive state was found to be stable in the gap. No negative state was found to be stable in the gap.", "Counting from the valence-band top, the study from r²SCAN's energies, in the same gap, has (+1/0) at 0.78 eV.", "At a charge of 0, with one unpaired electron, it has 3 Fe at 2.30 Å and 1 P at 2.42 Å, where S had 3 Fe at 2.19 Å and 1 P at 2.22 Å.", "At a charge of 0, HSE06 leaves a force of 1.4 eV/Å, net of any in the perfect cell, on an atom, so that state might gain up to some tenths of an eV by relaxing. At a charge of 0 a carrier has a wide orbital, which in so small a cell gains up to 0.14 eV too much by exchange with itself, so it may be bound that much less.", "At a charge of 0 the host's own atoms have taken moments in the hybrid, which the runs without spin lack. That can make it far too stable, so these levels and energies can't be trusted.", "In our runs such a defect very seldom keeps an odd electron at every Fermi level, so another stable charge and its level may well have been missed. Only the nearest neighbours are listed, so longer bonds may be left out.", "The remaining notes are on the crystal's structure and ground state.", "The crystal lies 37 meV per atom above another structure of this formula, one from our own calculations in space group P2_1/c too but with its atoms arranged differently.", "At its size, the gap in r²SCAN is typically 20 to 40% too narrow, by our tests, and can be under half the real one."]}, "run_times": {"this_property": ["Our DFT code, r²SCAN single point (12 atoms, 72 k-points): 7 s on 4 vCPUs (AMD EPYC).", "Our DFT code, HSE06 single point with band energies (12 atoms, 96 k-points, bands at 4 k-points): 2.2 min on 16 vCPUs (AMD EPYC).", "Our DFT code, r²SCAN single point with band energies (12 atoms, 144 k-points, bands at 4 k-points): 12 s on 4 vCPUs (AMD EPYC).", "Our DFT code, r²SCAN DFPT Γ-point phonons, permittivity and Born charges with their ground state (12 atoms, 150 k-points, further k-points of its own for the field's response): 37 s on 16 vCPUs (AMD EPYC).", "pydefect, finite-size charge corrections, 12 runs: 2 to 3 s each on 4 vCPUs (AMD EPYC), summing to 26 s.", "Its runs, timed or not, include those on the perfect crystal, and the semilocal search for the defect's structures."]}}